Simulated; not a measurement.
{"formula": "Yb2P2O7", "space_group": "C2/m", "property": "electric field gradients and quadrupole couplings", "method": {"name": "r²SCAN", "program": "dft", "known_error": "In our tests on 74 crystals, 83 quadrupole couplings of various elements lay typically 10% from the measured ones, and within 25% four times in five, though small ones can be far off."}, "notes": ["The gradients are for atoms at rest. Vzz is the tensor's principal value of largest size. A coupling is the size of eQVzz/h, for the isotope's tabulated quadrupole moment Q (Stone, IAEA, INDC(NDS)-0833, 2021). A site's number counts its element's sites in the structure's order.", "Spin–orbit coupling is left out, which can move the gradients at and beside Yb. In our tests it moved some heavy elements' by next to nothing, and Bi's in Bi₂Se₃ by over half.", "The remaining notes are on the crystal's structure and ground state.", "r²SCAN binds trivalent Yb too weakly, by about 0.6 eV for each Yb atom beyond its usual error, and divalent YbCl₂ by 0.4, in our tests against measurement.", "r²SCAN puts ytterbium's filled 4f states too high, so the real gap may be much wider than r²SCAN's.", "With spin–orbit coupling a gap in r²SCAN is usually too narrow, so it needn't be nearer the real one than the gap without."], "values": {"sites": {"Yb": {"Vzz_1e21_V_per_m2": null}, "P": {"Vzz_1e21_V_per_m2": 6.6, "asymmetry": 0.1}, "O1": {"Vzz_1e21_V_per_m2": 15.8, "asymmetry": 0.05, "Vzz_axis": "towards a neighbouring P", "isotope": "17O", "quadrupole_coupling_size_MHz": 9.8, "highest_NQR_line_MHz": 2.94}, "O2": {"Vzz_1e21_V_per_m2": 9.09, "asymmetry": 0.23, "Vzz_axis": "towards a neighbouring P", "isotope": "17O", "quadrupole_coupling_size_MHz": 5.63, "highest_NQR_line_MHz": 1.67}, "O3": {"Vzz_1e21_V_per_m2": 9.0, "asymmetry": 0.24, "Vzz_axis": "towards a neighbouring P", "isotope": "17O", "quadrupole_coupling_size_MHz": 5.57, "highest_NQR_line_MHz": 1.65}}}, "structure": {"cell": {"a": 6.892, "b": 9.234, "c": 4.688, "beta": 100.58}, "sites": [["Yb", "4g", 0, 0.3072, 0], ["P", "4i", 0.2135, 0, 0.413], ["O", "2c", 0, 0, 0.5], ["O", "4i", 0.3594, 0, 0.698], ["O", "8j", 0.2261, 0.1372, 0.236]], "relaxed_in": "r²SCAN", "starting_structure": "a calculated one from the Alexandria database"}, "ground_state": {"method": "r²SCAN", "program": "dft", "energy_above_hull_meV_per_atom": 122, "magnetic_order": "none"}, "notes_on_the_results": {"notes": ["In 10²¹ V/m², Vzz comes out as +14.7 (asymmetry 0.26) at Yb. That isn't given as a value, since the f shell may be partly filled, and this calculation can't be relied on for which of its orbitals are filled.", "By Löwdin's projections, O1's p orbital along the axis of Vzz holds 1.48 electrons, and the two across it 1.84 each on average; O2's p orbital along the axis of Vzz holds 1.54 electrons, and the two across it 1.77 each on average; O3's p orbital along the axis of Vzz holds 1.54 electrons, and the two across it 1.76 each on average. These counts move charge from anions to cations, so they compare only between sites with like neighbours, and to about 0.03 electron. In our tests such counts followed large changes of a gradient, but not always those of about 10%.", "The remaining notes are on the crystal's structure and ground state.", "Spin–orbit coupling takes the ground state's density of states at the Fermi level from 0.00 to 1.54 per eV per atom."]}, "run_times": {"this_property": ["r²SCAN single point with electric field gradients (11 atoms, 288 k-points): 29 s on 4 vCPUs (Intel Xeon).", "r²SCAN single point (11 atoms, 288 k-points): 36 s on 4 vCPUs (Intel Xeon).", "Together these used 4.3 vCPU-minutes."]}}